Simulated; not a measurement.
{"formula": "BiCuOSe", "space_group": "P4/nmm", "property": "relaxed structure and ground state", "method": {"name": "PBE", "program": "dft", "in_general": "The crystal is relaxed with density functional theory in a plane-wave PAW code, using PBE, a GGA functional, with spin. DFT starts from a learned potential's guess (PET-MAD or PET-OMat) where that lies near the starting structure, and from the starting structure too where the guess goes far. A few collinear magnetic orders are tried wherever a moment survives, and the relaxation keeps the starting symmetry unless such an order lowers it. All this is at 0 K, for perfectly ordered crystals, without zero-point energy, spin–orbit coupling, a Hubbard U or long-range dispersion forces.", "caveats": ["Spin–orbit coupling, which is left out, may narrow or close this gap. In our tests on 266 insulators with bismuth, pooled over methods from PBE and r²SCAN to hybrids and G₀W₀, it took 0.45 eV off the gap in the median, and up to 1.7."]}, "values": {"volume_Å3_per_atom": 17.79, "density_g_per_cm3": 8.57, "formation_energy_eV_per_atom": -0.64, "band_gap_eV": 0.26, "least_direct_gap_eV": 0.3, "magnetic_order": "none"}, "structure": {"origin_choice": 2, "cell": {"a": 3.952, "c": 9.112}, "sites": [["Bi", "2c", 0.25, 0.25, 0.3606], ["Cu", "2a", 0.75, 0.25, 0], ["O", "2b", 0.75, 0.25, 0.5], ["Se", "2c", 0.25, 0.25, 0.8275]], "relaxed_in": "PBE", "starting_structure": "a calculated one from the Materials Project", "before_relaxation": {"space_group": "P4/nmm", "origin_choice": 2, "cell": {"a": 3.95, "c": 9.068}, "sites": [["Bi", "2c", 0.25, 0.25, 0.3602], ["Cu", "2a", 0.75, 0.25, 0], ["O", "2b", 0.75, 0.25, 0.5], ["Se", "2c", 0.25, 0.25, 0.8272]]}}, "notes_on_the_results": {"notes": ["Relaxed BiCuOSe: space group P4/nmm, 8 atoms in the primitive cell, 17.79 Å³ per atom, 8.57 g/cm³", "Neighbours: Bi has 4 O at 2.35 Å and 4 Se at 3.28 Å. Cu has 4 Se at 2.52 Å and 4 Cu at 2.79 Å [CuSe₄ tetrahedron, angles 103 to 113°]. O has 4 Bi at 2.35 Å. Se has 4 Cu at 2.52 Å and 4 Bi at 3.28 Å. The shortest Bi–Bi distance is 3.78 Å and Bi–Cu 3.83 Å.", "The strongest bonds, judged by their lengths, form layers, but the longer bonds between those, of which the shortest is Bi–Se at 3.28 Å, add up to enough for the network to count as three-dimensional.", "Formation energy: −0.640 eV per atom, from rhombohedral Bi (space group R-3m), fcc Cu (space group Fm-3m), O₂ molecules and trigonal Se (space group P3_121).", "Magnetism: no moments survive from a start with parallel spins.", "Band gap (PBE): 0.26 eV, indirect, from a point near k = (0.27, 0, 0.5) to Z. The least direct gap is 0.30 eV, at Z. Spin–orbit coupling, which is left out, may narrow or close this gap. In our tests on 266 insulators with bismuth, pooled over methods from PBE and r²SCAN to hybrids and G₀W₀, it took 0.45 eV off the gap in the median, and up to 1.7. Here k is in the reciprocal axes of the conventional cell."]}, "run_times": {"this_calculation": ["PBE single point, 4 runs (8 atoms): from 3 s (100 k-points, light settings) to 9 s (256 k-points) on 4 vCPUs (AMD EPYC), summing to 23 s.", "PBE relaxation, 2 runs (8 atoms): 15 s (128 k-points, 7 steps) and 16 s (256 k-points, 5 steps) on 4 vCPUs (AMD EPYC).", "PBE single point with band energies, 3 runs (8 atoms, 192 k-points): from 5 s (bands at 29 k-points) to 8 s (bands at 8 k-points) on 4 vCPUs (AMD EPYC), summing to 21 s.", "Together these used 5.0 vCPU-minutes."]}}